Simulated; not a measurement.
{"material": "amorphous Dy₀.₆Zr₀.₄O₁.₇ on GaN", "family": "amorphous insulators on GaN and silicon carbide", "design": {"channel": "GaN", "host": "Dy", "guest": "Zr", "share": 0.4, "nitrogen": 0}, "what": "one periodic stack of amorphous Dy₀.₆Zr₀.₄O₁.₇ and GaN(0001), with two interfaces", "formula": "Dy24Ga120Zr16H18N120O77", "method": "Quenched from the melt with the learned potential PET-MAD, and partly relaxed in r²SCAN (our DFT code) with the channel's inner planes held. The barriers use this stack's line-up, HSE06 edges for the channel, and dielectric-dependent PBE0 edges for the vibrating glass. The channel is two mirrored halves, whose backs are capped with hydrogen and face each other across a gap.", "check_against_measurements": {"summary": "Barriers for holes were compared with 18 photoemission values from three groups, mostly of simple oxides on GaN. A change of insulator within one group's values was 0.63 eV off, against 1.03 eV for predicting no change, but among the metal oxides alone it was hardly better than predicting no change. Barriers for electrons failed the same check (1.6 eV off, no better than no change), and oxynitrides, the interface's own dipole and the other properties are unchecked.", "properties": {"barrier for holes": {"bar": "missed, with an error in a change of 0.63 eV, where 0.5 was allowed and predicting no change gives 1.03", "least_change_taken_as_resolved": "0.65 eV"}}, "failed": {"barrier for electrons": "an error in a change of 1.63 eV, against a bar of 0.50 and 1.60 for predicting no change"}}, "known_limit": "Against 12 measured cases on GaN and SiC, ten of this method's conduction edges were within about 0.8 eV, as often high as low. MgO's was about 3 eV too low, and that of an oxide of Al and Ti 1.5 eV too high. So a change in the barrier for electrons between insulators was no better than predicting none. Where our DFT code holds a lanthanide's 4f shell in the core, it uses pslibrary's PAW files with an added f projector. That projector was set by agreement with VASP, so a repeat in VASP isn't wholly independent.", "caveats": ["The learned potential treated Dy as Y. DFT has Dy with its 4f shell in the core, so the edges leave out any 4f levels.", "By our own rule, a cell is partly crystallised if its cations' strongest Bragg peak is over half a perfect crystal's. Glassy ones have 0.15 to 0.4 of it, and some lie between.", "The hybrid's gaps of these glasses can miss those of real films by about 2 eV either way. Silica's is 9.9 eV against a measured 8.9 (Afanas'ev and Stesmans, 2000), and MgO's barriers on GaN are 2.3 eV for holes and 0.1 for electrons, against a measured 1.2 and 2.8 (Supardan and colleagues, 2019)."], "quench_ps": 13.8, "partly_crystallised": false, "strongest_bragg_peak_of_the_cations": 0.314, "barriers_ev": {"electrons": 1.188, "holes": 1.444}, "r2scan_gap_at_one_k_point_ev": 2.268, "largest_force_left_ev_angstrom": 0.047, "structure_from_learned_potential": {"lattice_angstrom": [[9.567, 5.524, 0.0], [-9.567, 5.524, 0.0], [0.0, 0.0, 47.195]], "sites_fractional": [["Ga", 0.007, 0.4978, 0.5946], ["Ga", 0.1681, 0.8337, 0.594], ["Ga", 0.0007, 0.0037, 0.5932], ["Ga", 0.1694, 0.332, 0.5926], ["Ga", 0.3377, 0.6695, 0.5953], ["Ga", 0.3325, 0.1662, 0.5929], ["Ga", 0.5104, 0.5051, 0.5922], ["Ga", 0.6721, 0.8375, 0.5957], ["Ga", 0.5022, 0.0037, 0.5963], ["Ga", 0.6751, 0.3397, 0.5956], ["Ga", 0.8407, 0.6706, 0.594], ["Ga", 0.8344, 0.1685, 0.5942], ["N", 0.1706, 0.6681, 0.5814], ["N", 0.336, 0.9997, 0.5809], ["N", 0.1688, 0.1668, 0.5793], ["N", 0.3396, 0.5033, 0.5811], ["N", 0.5048, 0.8375, 0.5822], ["N", 0.504, 0.3337, 0.5814], ["N", 0.6749, 0.6736, 0.5804], ["N", 0.8337, 0.0017, 0.5806], ["N", 0.6669, 0.1695, 0.5816], ["N", 0.8406, 0.5032, 0.5811], ["N", 0.0042, 0.8368, 0.5805], ["N", 0.0022, 0.3317, 0.5799], ["Ga", 0.1671, 0.6666, 0.5398], ["Ga", 0.334, 0.9995, 0.5396], ["Ga", 0.1668, 0.1665, 0.5387], ["Ga", 0.334, 0.5008, 0.5395], ["Ga", 0.5009, 0.8342, 0.5403], ["Ga", 0.5009, 0.3331, 0.5395], ["Ga", 0.6684, 0.6686, 0.5392], ["Ga", 0.833, 0.0001, 0.5395], ["Ga", 0.6663, 0.1669, 0.54], ["Ga", 0.8342, 0.5001, 0.5397], ["Ga", 0.0006, 0.8337, 0.5393], ["Ga", 0.9998, 0.333, 0.5391], ["N", 0.0, 0.5, 0.5259], ["N", 0.1667, 0.8333, 0.5259], ["N", 0.0, 0.0, 0.5259], ["N", 0.1667, 0.3333, 0.5259], ["N", 0.3333, 0.6667, 0.5259], ["N", 0.3333, 0.1667, 0.5259], ["N", 0.5, 0.5, 0.5259], ["N", 0.6667, 0.8333, 0.5259], ["N", 0.5, 0.0, 0.5259], ["N", 0.6667, 0.3333, 0.5259], ["N", 0.8333, 0.6667, 0.5259], ["N", 0.8333, 0.1667, 0.5259], ["Ga", 0.0, 0.5, 0.4844], ["Ga", 0.1667, 0.8333, 0.4844], ["Ga", 0.0, 0.0, 0.4844], ["Ga", 0.1667, 0.3333, 0.4844], ["Ga", 0.3333, 0.6667, 0.4844], ["Ga", 0.3333, 0.1667, 0.4844], ["Ga", 0.5, 0.5, 0.4844], ["Ga", 0.6667, 0.8333, 0.4844], ["Ga", 0.5, 0.0, 0.4844], ["Ga", 0.6667, 0.3333, 0.4844], ["Ga", 0.8333, 0.6667, 0.4844], ["Ga", 0.8333, 0.1667, 0.4844], ["N", 0.1667, 0.6667, 0.4709], ["N", 0.3333, 1.0, 0.4709], ["N", 0.1667, 0.1667, 0.4709], ["N", 0.3333, 0.5, 0.4709], ["N", 0.5, 0.8333, 0.4709], ["N", 0.5, 0.3333, 0.4709], ["N", 0.6667, 0.6667, 0.4709], ["N", 0.8333, 1.0, 0.4709], ["N", 0.6667, 0.1667, 0.4709], ["N", 0.8333, 0.5, 0.4709], ["N", 0.0, 0.8333, 0.4709], ["N", 1.0, 0.3333, 0.4709], ["Ga", 0.1667, 0.6667, 0.4294], ["Ga", 0.3333, 1.0, 0.4294], ["Ga", 0.1667, 0.1667, 0.4294], ["Ga", 0.3333, 0.5, 0.4294], ["Ga", 0.5, 0.8333, 0.4294], ["Ga", 0.5, 0.3333, 0.4294], ["Ga", 0.6667, 0.6667, 0.4294], ["Ga", 0.8333, 1.0, 0.4294], ["Ga", 0.6667, 0.1667, 0.4294], ["Ga", 0.8333, 0.5, 0.4294], ["Ga", 0.0, 0.8333, 0.4294], ["Ga", 1.0, 0.3333, 0.4294], ["N", 0.0, 0.5, 0.4158], ["N", 0.1667, 0.8333, 0.4158], ["N", 0.0, 0.0, 0.4158], ["N", 0.1667, 0.3333, 0.4158], ["N", 0.3333, 0.6667, 0.4158], ["N", 0.3333, 0.1667, 0.4158], ["N", 0.5, 0.5, 0.4158], ["N", 0.6667, 0.8333, 0.4158], ["N", 0.5, 0.0, 0.4158], ["N", 0.6667, 0.3333, 0.4158], ["N", 0.8333, 0.6667, 0.4158], ["N", 0.8333, 0.1667, 0.4158], ["Ga", 0.0, 0.5, 0.3744], ["Ga", 0.1667, 0.8333, 0.3744], ["Ga", 0.0, 0.0, 0.3744], ["Ga", 0.1667, 0.3333, 0.3744], ["Ga", 0.3333, 0.6667, 0.3744], ["Ga", 0.3333, 0.1667, 0.3744], ["Ga", 0.5, 0.5, 0.3744], ["Ga", 0.6667, 0.8333, 0.3744], ["Ga", 0.5, 0.0, 0.3744], ["Ga", 0.6667, 0.3333, 0.3744], ["Ga", 0.8333, 0.6667, 0.3744], ["Ga", 0.8333, 0.1667, 0.3744], ["N", 0.1667, 0.6667, 0.3608], ["N", 0.3333, 1.0, 0.3608], ["N", 0.1667, 0.1667, 0.3608], ["N", 0.3333, 0.5, 0.3608], ["N", 0.5, 0.8333, 0.3608], ["N", 0.5, 0.3333, 0.3608], ["N", 0.6667, 0.6667, 0.3608], ["N", 0.8333, 1.0, 0.3608], ["N", 0.6667, 0.1667, 0.3608], ["N", 0.8333, 0.5, 0.3608], ["N", 0.0, 0.8333, 0.3608], ["N", 1.0, 0.3333, 0.3608], ["H", 0.3333, 1.0, 0.3392], ["H", 0.1667, 0.1667, 0.3392], ["H", 0.3333, 0.5, 0.3392], ["H", 0.5, 0.8333, 0.3392], ["H", 0.6667, 0.6667, 0.3392], ["H", 0.6667, 0.1667, 0.3392], ["H", 0.8333, 0.5, 0.3392], ["H", 0.0, 0.8333, 0.3392], ["H", 1.0, 0.3333, 0.3392], ["Ga", 0.9981, 0.5007, 0.9978], ["Ga", 0.163, 0.8366, 0.9976], ["Ga", 0.9972, 0.9984, 0.9987], ["Ga", 0.1725, 0.3345, 0.0], ["Ga", 0.3294, 0.6679, 0.9958], ["Ga", 0.3336, 0.1697, 0.0022], ["Ga", 0.5027, 0.5099, 0.0], ["Ga", 0.6652, 0.8441, 0.0006], ["Ga", 0.49, 0.995, 0.0026], ["Ga", 0.6667, 0.3269, 0.9998], ["Ga", 0.8298, 0.6686, 0.0023], ["Ga", 0.8438, 0.1715, 0.0], ["N", 0.164, 0.6692, 0.0112], ["N", 0.3262, 0.9998, 0.0146], ["N", 0.1637, 0.1651, 0.0138], ["N", 0.3337, 0.5051, 0.013], ["N", 0.4907, 0.8292, 0.0142], ["N", 0.5043, 0.3397, 0.013], ["N", 0.6658, 0.675, 0.0139], ["N", 0.8361, 0.0038, 0.0142], ["N", 0.6672, 0.1611, 0.0133], ["N", 0.8316, 0.4987, 0.0132], ["N", 0.9991, 0.8332, 0.0136], ["N", 0.0065, 0.34, 0.0131], ["Ga", 0.167, 0.6674, 0.0534], ["Ga", 0.3315, 0.9991, 0.0555], ["Ga", 0.1654, 0.1661, 0.055], ["Ga", 0.3333, 0.5016, 0.0544], ["Ga", 0.498, 0.8315, 0.055], ["Ga", 0.5013, 0.3349, 0.0548], ["Ga", 0.6663, 0.6678, 0.0552], ["Ga", 0.834, 0.0005, 0.055], ["Ga", 0.6673, 0.1658, 0.0549], ["Ga", 0.8338, 0.4996, 0.0547], ["Ga", 0.0011, 0.834, 0.0548], ["Ga", 0.0012, 0.3348, 0.0546], ["N", 0.0, 0.5, 0.0686], ["N", 0.1667, 0.8333, 0.0686], ["N", 0.0, 0.0, 0.0686], ["N", 0.1667, 0.3333, 0.0686], ["N", 0.3333, 0.6667, 0.0686], ["N", 0.3333, 0.1667, 0.0686], ["N", 0.5, 0.5, 0.0686], ["N", 0.6667, 0.8333, 0.0686], ["N", 0.5, 0.0, 0.0686], ["N", 0.6667, 0.3333, 0.0686], ["N", 0.8333, 0.6667, 0.0686], ["N", 0.8333, 0.1667, 0.0686], ["Ga", 0.0, 0.5, 0.1101], ["Ga", 0.1667, 0.8333, 0.1101], ["Ga", 0.0, 0.0, 0.1101], ["Ga", 0.1667, 0.3333, 0.1101], ["Ga", 0.3333, 0.6667, 0.1101], ["Ga", 0.3333, 0.1667, 0.1101], ["Ga", 0.5, 0.5, 0.1101], ["Ga", 0.6667, 0.8333, 0.1101], ["Ga", 0.5, 0.0, 0.1101], ["Ga", 0.6667, 0.3333, 0.1101], ["Ga", 0.8333, 0.6667, 0.1101], ["Ga", 0.8333, 0.1667, 0.1101], ["N", 0.1667, 0.6667, 0.1236], ["N", 0.3333, 1.0, 0.1236], ["N", 0.1667, 0.1667, 0.1236], ["N", 0.3333, 0.5, 0.1236], ["N", 0.5, 0.8333, 0.1236], ["N", 0.5, 0.3333, 0.1236], ["N", 0.6667, 0.6667, 0.1236], ["N", 0.8333, 1.0, 0.1236], ["N", 0.6667, 0.1667, 0.1236], ["N", 0.8333, 0.5, 0.1236], ["N", 0.0, 0.8333, 0.1236], ["N", 1.0, 0.3333, 0.1236], ["Ga", 0.1667, 0.6667, 0.1651], ["Ga", 0.3333, 1.0, 0.1651], ["Ga", 0.1667, 0.1667, 0.1651], ["Ga", 0.3333, 0.5, 0.1651], ["Ga", 0.5, 0.8333, 0.1651], ["Ga", 0.5, 0.3333, 0.1651], ["Ga", 0.6667, 0.6667, 0.1651], ["Ga", 0.8333, 1.0, 0.1651], ["Ga", 0.6667, 0.1667, 0.1651], ["Ga", 0.8333, 0.5, 0.1651], ["Ga", 0.0, 0.8333, 0.1651], ["Ga", 1.0, 0.3333, 0.1651], ["N", 0.0, 0.5, 0.1787], ["N", 0.1667, 0.8333, 0.1787], ["N", 0.0, 0.0, 0.1787], ["N", 0.1667, 0.3333, 0.1787], ["N", 0.3333, 0.6667, 0.1787], ["N", 0.3333, 0.1667, 0.1787], ["N", 0.5, 0.5, 0.1787], ["N", 0.6667, 0.8333, 0.1787], ["N", 0.5, 0.0, 0.1787], ["N", 0.6667, 0.3333, 0.1787], ["N", 0.8333, 0.6667, 0.1787], ["N", 0.8333, 0.1667, 0.1787], ["Ga", 0.0, 0.5, 0.2201], ["Ga", 0.1667, 0.8333, 0.2201], ["Ga", 0.0, 0.0, 0.2201], ["Ga", 0.1667, 0.3333, 0.2201], ["Ga", 0.3333, 0.6667, 0.2201], ["Ga", 0.3333, 0.1667, 0.2201], ["Ga", 0.5, 0.5, 0.2201], ["Ga", 0.6667, 0.8333, 0.2201], ["Ga", 0.5, 0.0, 0.2201], ["Ga", 0.6667, 0.3333, 0.2201], ["Ga", 0.8333, 0.6667, 0.2201], ["Ga", 0.8333, 0.1667, 0.2201], ["N", 0.1667, 0.6667, 0.2337], ["N", 0.3333, 1.0, 0.2337], ["N", 0.1667, 0.1667, 0.2337], ["N", 0.3333, 0.5, 0.2337], ["N", 0.5, 0.8333, 0.2337], ["N", 0.5, 0.3333, 0.2337], ["N", 0.6667, 0.6667, 0.2337], ["N", 0.8333, 1.0, 0.2337], ["N", 0.6667, 0.1667, 0.2337], ["N", 0.8333, 0.5, 0.2337], ["N", 0.0, 0.8333, 0.2337], ["N", 1.0, 0.3333, 0.2337], ["H", 0.3333, 1.0, 0.2553], ["H", 0.1667, 0.1667, 0.2553], ["H", 0.3333, 0.5, 0.2553], ["H", 0.5, 0.8333, 0.2553], ["H", 0.6667, 0.6667, 0.2553], ["H", 0.6667, 0.1667, 0.2553], ["H", 0.8333, 0.5, 0.2553], ["H", 0.0, 0.8333, 0.2553], ["H", 1.0, 0.3333, 0.2553], ["O", 0.1521, 0.0801, 0.8448], ["Dy", 0.1534, 0.1764, 0.8837], ["Zr", 0.3751, 0.3496, 0.9389], ["O", 0.843, 0.09, 0.747], ["Zr", 0.7883, 0.4972, 0.9404], ["O", 0.5578, 0.2521, 0.8078], ["O", 0.2812, 0.8687, 0.9051], ["Dy", 0.3559, 0.2098, 0.8261], ["O", 0.6847, 0.8398, 0.6362], ["O", 0.4986, 0.8832, 0.6992], ["O", 0.9491, 0.3717, 0.8116], ["O", 0.555, 0.5, 0.7334], ["Dy", 0.9658, 0.5443, 0.7837], ["O", 0.3195, 0.6682, 0.9561], ["Zr", 0.4664, 0.9209, 0.8846], ["O", 0.0415, 0.1279, 0.7911], ["O", 0.4243, 0.3657, 0.8606], ["Dy", 0.9638, 0.3558, 0.8629], ["O", 0.3476, 0.332, 0.7857], ["O", 0.1769, 0.3291, 0.6311], ["O", 0.7655, 0.5259, 0.7679], ["O", 0.2005, 0.3298, 0.9611], ["Dy", 0.8037, 0.2369, 0.7205], ["Zr", 0.9221, 0.8291, 0.9305], ["O", 0.4615, 0.0015, 0.9639], ["O", 0.1343, 0.2129, 0.7295], ["Zr", 0.7696, 0.6265, 0.7305], ["Dy", 0.533, 0.7324, 0.7261], ["O", 0.5436, 0.5289, 0.6315], ["O", 0.9652, 0.3764, 0.7534], ["O", 0.498, 0.5287, 0.9604], ["Dy", 0.0114, 0.9282, 0.8171], ["O", 0.3452, 0.1811, 0.9631], ["O", 0.8745, 0.1886, 0.9609], ["O", 0.6931, 0.3098, 0.9613], ["O", 0.9392, 0.4066, 0.6915], ["Zr", 0.3598, 0.5152, 0.8658], ["O", 0.5301, 0.6419, 0.6834], ["O", 0.0545, 0.9512, 0.7462], ["O", 0.9776, 0.6637, 0.7345], ["O", 0.1665, 0.8408, 0.6343], ["Dy", 0.042, 0.3319, 0.9336], ["O", 0.4384, 0.624, 0.8289], ["O", 0.2044, 0.4209, 0.6894], ["O", 0.2016, 0.6403, 0.7772], ["O", 0.4065, 0.6987, 0.8891], ["O", 0.6871, 0.3589, 0.635], ["Dy", 0.6117, 0.8416, 0.814], ["Dy", 0.1488, 0.6702, 0.9279], ["O", 0.0093, 0.0104, 0.6319], ["Dy", 0.5027, 0.2216, 0.6588], ["O", 0.5331, 0.7306, 0.7731], ["O", 0.7691, 0.8094, 0.7262], ["Dy", 0.5425, 0.2735, 0.8849], ["Dy", 0.8776, 0.5171, 0.6587], ["O", 0.0477, 0.4767, 0.9007], ["O", 0.988, 0.496, 0.9578], ["O", 0.8089, 0.8724, 0.8355], ["Zr", 0.3435, 0.3713, 0.716], ["Zr", 0.2636, 0.8473, 0.7881], ["O", 0.9747, 0.9666, 0.9609], ["Dy", 0.3251, 0.8181, 0.6621], ["Dy", 0.3523, 0.491, 0.6538], ["O", 0.063, 0.7565, 0.8053], ["Dy", 0.5595, 0.3405, 0.7664], ["O", 0.3722, 0.209, 0.7364], ["Dy", 0.3447, 0.5486, 0.7857], ["Dy", 0.6752, 0.0133, 0.6617], ["O", 0.302, 0.999, 0.6856], ["Dy", 0.5298, 0.7212, 0.9337], ["Zr", 0.6866, 0.6764, 0.6565], ["O", 0.0266, 0.927, 0.6906], ["O", 0.8067, 0.6533, 0.9631], ["Zr", 0.9172, 0.2106, 0.7846], ["O", 0.317, 0.1463, 0.6322], ["O", 0.7276, 0.273, 0.8598], ["O", 0.6292, 0.1696, 0.6874], ["O", 0.9407, 0.657, 0.917], ["O", 0.4979, 0.0069, 0.6363], ["O", 0.7363, 0.7723, 0.9129], ["Dy", 0.4632, 0.055, 0.7207], ["O", 0.164, 0.8534, 0.9572], ["O", 0.612, 0.9584, 0.8534], ["Zr", 0.1472, 0.9926, 0.6533], ["O", 0.9985, 0.9641, 0.8979], ["O", 0.2828, 0.8948, 0.7453], ["O", 0.443, 0.0802, 0.8552], ["O", 0.8262, 0.1628, 0.6329], ["O", 0.1747, 0.3852, 0.8523], ["O", 0.6029, 0.4232, 0.9191], ["Zr", 0.2009, 0.1414, 0.764], ["Zr", 0.6128, 0.1303, 0.8295], ["O", 0.4051, 0.3367, 0.6797], ["O", 0.5234, 0.0996, 0.9114], ["O", 0.8453, 0.6721, 0.6334], ["O", 0.9484, 0.1842, 0.8902], ["O", 0.6451, 0.8828, 0.9638], ["O", 0.622, 0.9353, 0.9092], ["O", 0.872, 0.1065, 0.6898], ["O", 0.3268, 0.1759, 0.9095], ["O", 0.279, 0.3957, 0.9074], ["O", 0.0121, 0.4769, 0.6332], ["Dy", 0.0087, 0.2984, 0.6589], ["O", 0.1602, 0.7064, 0.6937], ["Zr", 0.122, 0.8442, 0.7171], ["Zr", 0.3334, 0.0232, 0.9362], ["Dy", 0.1266, 0.5254, 0.7204], ["O", 0.7687, 0.594, 0.6882], ["O", 0.7404, 0.0831, 0.8036], ["O", 0.4446, 0.9186, 0.8066], ["Zr", 0.9389, 0.0191, 0.7208], ["Dy", 0.7949, 0.9423, 0.881], ["O", 0.6296, 0.2088, 0.7465], ["Dy", 0.664, 0.0821, 0.9445], ["O", 0.3267, 0.5362, 0.7368], ["O", 0.2448, 0.0318, 0.7932], ["O", 0.3426, 0.6705, 0.6345]]}, "structure_after_r2scan": {"lattice_angstrom": [[9.567, 5.524, 0.0], [-9.567, 5.524, 0.0], [0.0, 0.0, 47.195]], "sites_fractional": [["Ga", 0.0049, 0.4957, 0.5951], ["Ga", 0.1667, 0.8313, 0.5943], ["Ga", 0.9994, 0.0017, 0.5936], ["Ga", 0.1673, 0.3298, 0.5928], ["Ga", 0.3361, 0.6674, 0.5955], ["Ga", 0.3298, 0.1632, 0.593], ["Ga", 0.5084, 0.5025, 0.5925], ["Ga", 0.6708, 0.8353, 0.5959], ["Ga", 0.5002, 0.001, 0.5964], ["Ga", 0.6715, 0.3358, 0.5954], ["Ga", 0.8391, 0.6682, 0.5944], ["Ga", 0.8324, 0.1662, 0.5944], ["N", 0.1689, 0.6657, 0.5815], ["N", 0.3343, 0.9973, 0.581], ["N", 0.1669, 0.1648, 0.5794], ["N", 0.338, 0.5012, 0.5813], ["N", 0.5036, 0.8353, 0.5824], ["N", 0.5014, 0.3313, 0.5814], ["N", 0.6733, 0.6713, 0.5807], ["N", 0.8325, 0.9997, 0.5808], ["N", 0.6652, 0.1668, 0.5815], ["N", 0.8382, 0.5005, 0.5814], ["N", 0.0028, 0.8346, 0.5808], ["N", 0.0004, 0.33, 0.5802], ["Ga", 0.1668, 0.6664, 0.5399], ["Ga", 0.3339, 0.9992, 0.5396], ["Ga", 0.1665, 0.1663, 0.5388], ["Ga", 0.3338, 0.5006, 0.5396], ["Ga", 0.5008, 0.8341, 0.5404], ["Ga", 0.5005, 0.3328, 0.5396], ["Ga", 0.6683, 0.6684, 0.5394], ["Ga", 0.8329, 0.9999, 0.5396], ["Ga", 0.6661, 0.1665, 0.54], ["Ga", 0.8341, 0.5, 0.5399], ["Ga", 0.0004, 0.8335, 0.5395], ["Ga", 0.9996, 0.3328, 0.5393], ["N", 0.0, 0.5, 0.5259], ["N", 0.1667, 0.8333, 0.5259], ["N", 0.0, 0.0, 0.5259], ["N", 0.1667, 0.3333, 0.5259], ["N", 0.3333, 0.6667, 0.5259], ["N", 0.3333, 0.1667, 0.5259], ["N", 0.5, 0.5, 0.5259], ["N", 0.6667, 0.8333, 0.5259], ["N", 0.5, 0.0, 0.5259], ["N", 0.6667, 0.3333, 0.5259], ["N", 0.8333, 0.6667, 0.5259], ["N", 0.8333, 0.1667, 0.5259], ["Ga", 0.0, 0.5, 0.4844], ["Ga", 0.1667, 0.8333, 0.4844], ["Ga", 0.0, 0.0, 0.4844], ["Ga", 0.1667, 0.3333, 0.4844], ["Ga", 0.3333, 0.6667, 0.4844], ["Ga", 0.3333, 0.1667, 0.4844], ["Ga", 0.5, 0.5, 0.4844], ["Ga", 0.6667, 0.8333, 0.4844], ["Ga", 0.5, 0.0, 0.4844], ["Ga", 0.6667, 0.3333, 0.4844], ["Ga", 0.8333, 0.6667, 0.4844], ["Ga", 0.8333, 0.1667, 0.4844], ["N", 0.1667, 0.6667, 0.4709], ["N", 0.3333, 1.0, 0.4709], ["N", 0.1667, 0.1667, 0.4709], ["N", 0.3333, 0.5, 0.4709], ["N", 0.5, 0.8333, 0.4709], ["N", 0.5, 0.3333, 0.4709], ["N", 0.6667, 0.6667, 0.4709], ["N", 0.8333, 1.0, 0.4709], ["N", 0.6667, 0.1667, 0.4709], ["N", 0.8333, 0.5, 0.4709], ["N", 0.0, 0.8333, 0.4709], ["N", 1.0, 0.3333, 0.4709], ["Ga", 0.1667, 0.6667, 0.4294], ["Ga", 0.3333, 1.0, 0.4294], ["Ga", 0.1667, 0.1667, 0.4294], ["Ga", 0.3333, 0.5, 0.4294], ["Ga", 0.5, 0.8333, 0.4294], ["Ga", 0.5, 0.3333, 0.4294], ["Ga", 0.6667, 0.6667, 0.4294], ["Ga", 0.8333, 1.0, 0.4294], ["Ga", 0.6667, 0.1667, 0.4294], ["Ga", 0.8333, 0.5, 0.4294], ["Ga", 0.0, 0.8333, 0.4294], ["Ga", 1.0, 0.3333, 0.4294], ["N", 0.0, 0.5, 0.4158], ["N", 0.1667, 0.8333, 0.4158], ["N", 0.0, 0.0, 0.4158], ["N", 0.1667, 0.3333, 0.4158], ["N", 0.3333, 0.6667, 0.4158], ["N", 0.3333, 0.1667, 0.4158], ["N", 0.5, 0.5, 0.4158], ["N", 0.6667, 0.8333, 0.4158], ["N", 0.5, 0.0, 0.4158], ["N", 0.6667, 0.3333, 0.4158], ["N", 0.8333, 0.6667, 0.4158], ["N", 0.8333, 0.1667, 0.4158], ["Ga", 0.0, 0.5, 0.3744], ["Ga", 0.1667, 0.8333, 0.3744], ["Ga", 0.0, 0.0, 0.3744], ["Ga", 0.1667, 0.3333, 0.3744], ["Ga", 0.3333, 0.6667, 0.3744], ["Ga", 0.3333, 0.1667, 0.3744], ["Ga", 0.5, 0.5, 0.3744], ["Ga", 0.6667, 0.8333, 0.3744], ["Ga", 0.5, 0.0, 0.3744], ["Ga", 0.6667, 0.3333, 0.3744], ["Ga", 0.8333, 0.6667, 0.3744], ["Ga", 0.8333, 0.1667, 0.3744], ["N", 0.1667, 0.6667, 0.3608], ["N", 0.3333, 1.0, 0.3608], ["N", 0.1667, 0.1667, 0.3608], ["N", 0.3333, 0.5, 0.3608], ["N", 0.5, 0.8333, 0.3608], ["N", 0.5, 0.3333, 0.3608], ["N", 0.6667, 0.6667, 0.3608], ["N", 0.8333, 1.0, 0.3608], ["N", 0.6667, 0.1667, 0.3608], ["N", 0.8333, 0.5, 0.3608], ["N", 0.0, 0.8333, 0.3608], ["N", 1.0, 0.3333, 0.3608], ["H", 0.3333, 1.0, 0.3392], ["H", 0.1667, 0.1667, 0.3392], ["H", 0.3333, 0.5, 0.3392], ["H", 0.5, 0.8333, 0.3392], ["H", 0.6667, 0.6667, 0.3392], ["H", 0.6667, 0.1667, 0.3392], ["H", 0.8333, 0.5, 0.3392], ["H", 0.0, 0.8333, 0.3392], ["H", 1.0, 0.3333, 0.3392], ["Ga", 0.9977, 0.4999, 0.9981], ["Ga", 0.1626, 0.8354, 0.998], ["Ga", 0.9961, 0.9967, 0.9988], ["Ga", 0.1709, 0.3328, 0.0003], ["Ga", 0.3286, 0.6666, 0.9961], ["Ga", 0.3327, 0.1685, 0.0026], ["Ga", 0.5015, 0.508, 1.0], ["Ga", 0.664, 0.8423, 0.0004], ["Ga", 0.4895, 0.9945, 0.0027], ["Ga", 0.6667, 0.3268, 0.9998], ["Ga", 0.8287, 0.6668, 0.0021], ["Ga", 0.8421, 0.1702, 0.0002], ["N", 0.1638, 0.6683, 0.0115], ["N", 0.3257, 0.999, 0.0148], ["N", 0.1628, 0.1635, 0.0139], ["N", 0.3329, 0.5036, 0.0131], ["N", 0.4906, 0.8286, 0.0141], ["N", 0.5038, 0.3387, 0.013], ["N", 0.6649, 0.6736, 0.0138], ["N", 0.8348, 0.0023, 0.0141], ["N", 0.6664, 0.1607, 0.0134], ["N", 0.8313, 0.498, 0.0133], ["N", 0.998, 0.8316, 0.0136], ["N", 0.0054, 0.3387, 0.0131], ["Ga", 0.1669, 0.6672, 0.0536], ["Ga", 0.3314, 0.999, 0.0556], ["Ga", 0.1652, 0.1659, 0.055], ["Ga", 0.3332, 0.5014, 0.0544], ["Ga", 0.498, 0.8315, 0.0549], ["Ga", 0.5013, 0.3349, 0.0548], ["Ga", 0.6661, 0.6678, 0.0551], ["Ga", 0.8338, 0.0002, 0.055], ["Ga", 0.6671, 0.1658, 0.0549], ["Ga", 0.8338, 0.4996, 0.0547], ["Ga", 0.0008, 0.8338, 0.0548], ["Ga", 0.0011, 0.3347, 0.0547], ["N", 0.0, 0.5, 0.0686], ["N", 0.1667, 0.8333, 0.0686], ["N", 0.0, 0.0, 0.0686], ["N", 0.1667, 0.3333, 0.0686], ["N", 0.3333, 0.6667, 0.0686], ["N", 0.3333, 0.1667, 0.0686], ["N", 0.5, 0.5, 0.0686], ["N", 0.6667, 0.8333, 0.0686], ["N", 0.5, 0.0, 0.0686], ["N", 0.6667, 0.3333, 0.0686], ["N", 0.8333, 0.6667, 0.0686], ["N", 0.8333, 0.1667, 0.0686], ["Ga", 0.0, 0.5, 0.1101], ["Ga", 0.1667, 0.8333, 0.1101], ["Ga", 0.0, 0.0, 0.1101], ["Ga", 0.1667, 0.3333, 0.1101], ["Ga", 0.3333, 0.6667, 0.1101], ["Ga", 0.3333, 0.1667, 0.1101], ["Ga", 0.5, 0.5, 0.1101], ["Ga", 0.6667, 0.8333, 0.1101], ["Ga", 0.5, 0.0, 0.1101], ["Ga", 0.6667, 0.3333, 0.1101], ["Ga", 0.8333, 0.6667, 0.1101], ["Ga", 0.8333, 0.1667, 0.1101], ["N", 0.1667, 0.6667, 0.1236], ["N", 0.3333, 1.0, 0.1236], ["N", 0.1667, 0.1667, 0.1236], ["N", 0.3333, 0.5, 0.1236], ["N", 0.5, 0.8333, 0.1236], ["N", 0.5, 0.3333, 0.1236], ["N", 0.6667, 0.6667, 0.1236], ["N", 0.8333, 1.0, 0.1236], ["N", 0.6667, 0.1667, 0.1236], ["N", 0.8333, 0.5, 0.1236], ["N", 0.0, 0.8333, 0.1236], ["N", 1.0, 0.3333, 0.1236], ["Ga", 0.1667, 0.6667, 0.1651], ["Ga", 0.3333, 1.0, 0.1651], ["Ga", 0.1667, 0.1667, 0.1651], ["Ga", 0.3333, 0.5, 0.1651], ["Ga", 0.5, 0.8333, 0.1651], ["Ga", 0.5, 0.3333, 0.1651], ["Ga", 0.6667, 0.6667, 0.1651], ["Ga", 0.8333, 1.0, 0.1651], ["Ga", 0.6667, 0.1667, 0.1651], ["Ga", 0.8333, 0.5, 0.1651], ["Ga", 0.0, 0.8333, 0.1651], ["Ga", 1.0, 0.3333, 0.1651], ["N", 0.0, 0.5, 0.1787], ["N", 0.1667, 0.8333, 0.1787], ["N", 0.0, 0.0, 0.1787], ["N", 0.1667, 0.3333, 0.1787], ["N", 0.3333, 0.6667, 0.1787], ["N", 0.3333, 0.1667, 0.1787], ["N", 0.5, 0.5, 0.1787], ["N", 0.6667, 0.8333, 0.1787], ["N", 0.5, 0.0, 0.1787], ["N", 0.6667, 0.3333, 0.1787], ["N", 0.8333, 0.6667, 0.1787], ["N", 0.8333, 0.1667, 0.1787], ["Ga", 0.0, 0.5, 0.2201], ["Ga", 0.1667, 0.8333, 0.2201], ["Ga", 0.0, 0.0, 0.2201], ["Ga", 0.1667, 0.3333, 0.2201], ["Ga", 0.3333, 0.6667, 0.2201], ["Ga", 0.3333, 0.1667, 0.2201], ["Ga", 0.5, 0.5, 0.2201], ["Ga", 0.6667, 0.8333, 0.2201], ["Ga", 0.5, 0.0, 0.2201], ["Ga", 0.6667, 0.3333, 0.2201], ["Ga", 0.8333, 0.6667, 0.2201], ["Ga", 0.8333, 0.1667, 0.2201], ["N", 0.1667, 0.6667, 0.2337], ["N", 0.3333, 1.0, 0.2337], ["N", 0.1667, 0.1667, 0.2337], ["N", 0.3333, 0.5, 0.2337], ["N", 0.5, 0.8333, 0.2337], ["N", 0.5, 0.3333, 0.2337], ["N", 0.6667, 0.6667, 0.2337], ["N", 0.8333, 1.0, 0.2337], ["N", 0.6667, 0.1667, 0.2337], ["N", 0.8333, 0.5, 0.2337], ["N", 0.0, 0.8333, 0.2337], ["N", 1.0, 0.3333, 0.2337], ["H", 0.3333, 1.0, 0.2553], ["H", 0.1667, 0.1667, 0.2553], ["H", 0.3333, 0.5, 0.2553], ["H", 0.5, 0.8333, 0.2553], ["H", 0.6667, 0.6667, 0.2553], ["H", 0.6667, 0.1667, 0.2553], ["H", 0.8333, 0.5, 0.2553], ["H", 0.0, 0.8333, 0.2553], ["H", 1.0, 0.3333, 0.2553], ["O", 0.1426, 0.0751, 0.8451], ["Dy", 0.1466, 0.1734, 0.884], ["Zr", 0.3686, 0.3451, 0.9393], ["O", 0.8369, 0.0842, 0.7471], ["Zr", 0.7865, 0.4948, 0.9397], ["O", 0.5482, 0.2459, 0.8079], ["O", 0.2769, 0.866, 0.9056], ["Dy", 0.347, 0.205, 0.8262], ["O", 0.6808, 0.8354, 0.6364], ["O", 0.4944, 0.8799, 0.6994], ["O", 0.9414, 0.3664, 0.8117], ["O", 0.5485, 0.496, 0.7335], ["Dy", 0.9586, 0.5389, 0.7839], ["O", 0.318, 0.6662, 0.9565], ["Zr", 0.4591, 0.9167, 0.8847], ["O", 0.033, 0.1222, 0.7913], ["O", 0.4141, 0.3596, 0.861], ["Dy", 0.9527, 0.3482, 0.8637], ["O", 0.3386, 0.3262, 0.7861], ["O", 0.1717, 0.3249, 0.6313], ["O", 0.7584, 0.521, 0.768], ["O", 0.1953, 0.3256, 0.9613], ["Dy", 0.7989, 0.231, 0.7205], ["Zr", 0.9177, 0.8265, 0.9305], ["O", 0.4616, 0.0011, 0.9641], ["O", 0.1271, 0.2059, 0.7295], ["Zr", 0.7626, 0.6196, 0.7305], ["Dy", 0.5268, 0.7263, 0.7261], ["O", 0.5386, 0.5233, 0.6318], ["O", 0.9592, 0.3713, 0.7536], ["O", 0.494, 0.5241, 0.9603], ["Dy", 0.0031, 0.9237, 0.8171], ["O", 0.3433, 0.1789, 0.9635], ["O", 0.8693, 0.1856, 0.9612], ["O", 0.6927, 0.3109, 0.9613], ["O", 0.9343, 0.4016, 0.6917], ["Zr", 0.3494, 0.5089, 0.866], ["O", 0.5248, 0.6372, 0.6834], ["O", 0.0462, 0.9449, 0.7468], ["O", 0.9721, 0.6575, 0.7348], ["O", 0.164, 0.8353, 0.6345], ["Dy", 0.0359, 0.3287, 0.9341], ["O", 0.4283, 0.6183, 0.829], ["O", 0.1991, 0.416, 0.6896], ["O", 0.1942, 0.6358, 0.7771], ["O", 0.3972, 0.6925, 0.8893], ["O", 0.6772, 0.3488, 0.6348], ["Dy", 0.6026, 0.8357, 0.8146], ["Dy", 0.1468, 0.6669, 0.9281], ["O", 0.0047, 0.0052, 0.6323], ["Dy", 0.4931, 0.2126, 0.6591], ["O", 0.5259, 0.7255, 0.7733], ["O", 0.7621, 0.8027, 0.7261], ["Dy", 0.5349, 0.2693, 0.885], ["Dy", 0.8619, 0.5015, 0.6587], ["O", 0.034, 0.4706, 0.9012], ["O", 0.989, 0.4942, 0.9581], ["O", 0.8016, 0.8701, 0.8357], ["Zr", 0.3368, 0.3651, 0.7161], ["Zr", 0.2547, 0.8425, 0.7885], ["O", 0.9748, 0.9653, 0.961], ["Dy", 0.322, 0.8138, 0.6626], ["Dy", 0.3471, 0.4867, 0.654], ["O", 0.0551, 0.7519, 0.8054], ["Dy", 0.5526, 0.3356, 0.7666], ["O", 0.3658, 0.2035, 0.7368], ["Dy", 0.3365, 0.5449, 0.7857], ["Dy", 0.6709, 0.0089, 0.6619], ["O", 0.3006, 0.9977, 0.6851], ["Dy", 0.5234, 0.7146, 0.9334], ["Zr", 0.682, 0.6715, 0.6566], ["O", 0.0232, 0.9211, 0.691], ["O", 0.803, 0.6487, 0.9631], ["Zr", 0.9084, 0.205, 0.7849], ["O", 0.3101, 0.1392, 0.632], ["O", 0.7174, 0.2675, 0.86], ["O", 0.6251, 0.165, 0.6874], ["O", 0.9424, 0.6597, 0.9175], ["O", 0.4939, 0.0028, 0.6365], ["O", 0.7314, 0.7677, 0.9126], ["Dy", 0.458, 0.0496, 0.7207], ["O", 0.1648, 0.8506, 0.9578], ["O", 0.6054, 0.9549, 0.8536], ["Zr", 0.1417, 0.9852, 0.6535], ["O", 0.992, 0.9632, 0.8982], ["O", 0.2773, 0.8927, 0.7458], ["O", 0.4336, 0.075, 0.8554], ["O", 0.8211, 0.159, 0.6331], ["O", 0.1631, 0.3765, 0.8534], ["O", 0.6015, 0.4211, 0.9189], ["Zr", 0.1941, 0.1372, 0.7642], ["Zr", 0.6032, 0.1242, 0.8296], ["O", 0.3975, 0.3298, 0.6798], ["O", 0.5192, 0.0965, 0.9114], ["O", 0.8403, 0.665, 0.6338], ["O", 0.9391, 0.1799, 0.8912], ["O", 0.642, 0.8771, 0.9633], ["O", 0.6141, 0.9275, 0.9091], ["O", 0.8666, 0.1012, 0.6899], ["O", 0.3203, 0.1721, 0.9098], ["O", 0.2741, 0.3942, 0.9078], ["O", 0.0063, 0.4726, 0.6336], ["Dy", 0.0038, 0.2937, 0.6591], ["O", 0.1627, 0.7054, 0.6951], ["Zr", 0.1161, 0.838, 0.7178], ["Zr", 0.3306, 0.0205, 0.9366], ["Dy", 0.1207, 0.5199, 0.7206], ["O", 0.7601, 0.5853, 0.6883], ["O", 0.7304, 0.0775, 0.8037], ["O", 0.4347, 0.912, 0.8074], ["Zr", 0.932, 0.0118, 0.7211], ["Dy", 0.7886, 0.9385, 0.8811], ["O", 0.6248, 0.2068, 0.7463], ["Dy", 0.6606, 0.075, 0.9441], ["O", 0.3213, 0.5309, 0.737], ["O", 0.2359, 0.0269, 0.7936], ["O", 0.3394, 0.6665, 0.6347]]}, "definitions": "The barrier for holes is the channel's valence edge less the insulator's, and that for electrons is the insulator's conduction edge less the channel's. By our own rule, the glass's valence edge passes over one filled level for every 20 anions, which in oxides usually puts it 0.2 to 0.7 eV under the highest, and with nitrogen can put it further. Its conduction edge passes over up to as many empty levels that are spread over fewer than ten atoms.", "run_times": ["r²SCAN and HSE06 on the channel's crystal in our DFT code (4 atoms): 11 s on 16 vCPUs (Intel Xeon).", "melt, quench and vibrations of the glass with PET-MAD, 6 runs (100 atoms): 1,843 to 2,062 s each on 4 vCPUs (AMD EPYC).", "r²SCAN relaxation of the glass in our DFT code, 6 runs (100 atoms): 295 to 882 s each on 16 vCPUs (Intel Xeon).", "levels of the glass in our DFT code, once with HSE06 and twice with dielectric-dependent PBE0, 6 runs (100 atoms): 363 to 774 s each on 16 vCPUs (Intel Xeon).", "melt and quench of the insulator on the channel with PET-MAD, 10 runs (285 atoms): 1,331 to 2,233 s each on 16 vCPUs (AMD EPYC).", "r²SCAN relaxation of the stack in our DFT code, 10 runs (375 atoms): 444 to 1,521 s each on 16 vCPUs (Intel Xeon)."]}